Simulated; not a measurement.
{"material": "amorphous Zr₅₇Ir₂₆Ta₁₇", "nominal_atomic_percent": {"Ir": 26.0, "Ta": 17.0, "Zr": 57.0}, "how_its_cells_were_made": "The learned potential PET-MAD-S 1.6 cooled 6 melts of about 100 atoms (starting temperature 2500 to 2800 K) at 20 to 22 K/ps, with its pressure corrected to DFT's, to 45% of their starting temperature, and then to 300 K in a few ps. VASP, in r²SCAN at one k-point, without spin, then relaxed each glass's atoms and volume at 0 K. So fast a quench leaves more disorder than a real glass has, and the composition may really crystallise or unmix.", "cells": 6, "density": {"method": "The volume that VASP's r²SCAN gave after the learned potential's quench.", "known_error": "Against 31 measured amorphous metals it was 3% high on average, and its root-mean-square error in a change was 9%.", "g_per_cm3": 11.0}, "resistivity": {"method": "Calculated by the Kubo–Greenwood formula, in r²SCAN without spin, by our plane-wave PAW DFT code, at 500 eV on a shifted 3×3×3 mesh. The formula's delta function is broadened to a half-width of 0.1 eV at 1/e of its height. The cells' conductivities are averaged over the axes and then over the cells. The structure is VASP's relaxed one, with no thermal motion, so the temperature enters only by the Fermi function. Spin–orbit coupling, localisation beyond the cell, and a real sample's impurities, voids and surfaces are left out.", "known_error": "It narrowly missed our bar on 93 measured amorphous metals with under 40% of Mn, Fe and Co. It was about 10% low on average, and the root-mean-square error of the logarithm was 26% (32% among films), against 53% for one constant. By a split made afterwards, the 71 that are based on transition metals give 21% against 28%, with 83% of clearly different pairs in the right order, where our bar is 85%. All ten that measure over 300 µΩ cm came out at 0.4 to 0.7 of that. Only one of the 93 held nitrogen, and none was a boride or phosphide of an early transition metal.", "numerical_tests": "In tests on other cells, a 4×4×4 mesh moved seven resistivities by −2 to +7%. In PBEsol, 200 atoms moved three glasses' by about 1%, and raised a better conductor's by 19%. Our own sum on VASP's matrix elements agreed within 3% in three cells, in r²SCAN and PBEsol.", "cautions": ["Some of these results are doubtful; see the notes after them."], "at_300_k_microohm_cm": 162.0, "its_standard_error_over_the_cells": 2.0, "by_cell_microohm_cm": {"1": 161.0, "2": 168.0, "3": 164.0, "4": 165.0, "5": 157.0, "6": 160.0}, "at_other_broadenings_microohm_cm": {"0.05 eV": 168.0, "0.2 eV": 158.0, "0.4 eV": 152.0}, "notes_on_the_results": {"cautions": ["In cell 4, the program found no broadening at which the conductivity is level at 300 K.", "Among the checked alloys that were calculated at 100 to 200 µΩ cm, one constant did as well as this method (22%), so a small difference from another such alloy may not be real."]}}, "thermal_conductivity": {"method": "The electrons' part is from the same Kubo–Greenwood sums, in r²SCAN without spin, by our plane-wave PAW DFT code. The vibrations' part is by the harmonic theory of Allen and Feldman, in r²SCAN without spin, by our plane-wave PAW DFT code. That relaxed the atoms of cells 1 and 2 again, and found the force constants by perturbation theory, at 500 eV and Γ with the levels smeared by 0.2 eV. They were interpolated to 4×4×4 wavevectors, and the theory's delta function was given a standard deviation of 0.41 to 0.44 meV. The structure is frozen at every temperature. Anharmonicity and the long free paths of sound waves are left out.", "known_error": "It failed our check on 17 totals from laboratories, with a root-mean-square error of the logarithm of 44%, against 42% for a guess from one resistivity for all. Without one paper's three Fe–Sn films, whose values are indirect, those are 27 and 39%. By a split made afterwards, the seven non-magnetic ones, all bulk glasses of Zr or Pd, give 9 and 15%, but are too few to judge by. The electrons' part has the resistivity's error. In five non-magnetic glasses the vibrations' part was 0.4 to 0.8 of what the measured total leaves after the Wiedemann–Franz law. Only room temperature was compared.", "cautions": ["Some of these results are doubtful; see the notes after them."], "total_at_300_k_w_per_m_k": 5.01, "electrons_part_at_300_k_w_per_m_k": 4.54, "their_lorenz_number_v2_per_k2": 2.46e-08, "vibrations_part_at_300_k_w_per_m_k": 0.47, "total_by_temperature_w_per_m_k": {"100 K": 1.9, "150 K": 2.69, "200 K": 3.47, "250 K": 4.24, "300 K": 5.01, "400 K": 6.56, "500 K": 8.15, "600 K": 9.76}, "notes_on_the_results": {"cautions": ["In cells 1 and 2, some interpolated modes away from Γ are imaginary, and are left out."]}}, "thermopower": {"method": "The same Kubo–Greenwood sums, in r²SCAN without spin, by our plane-wave PAW DFT code.", "known_error": "It isn't converged in the mesh or the broadening, and halving or doubling that flipped its sign in about a third of 270 alloys. In three papers' nine glasses, eight of them based on Ca or Ga, its sign was right, and its root-mean-square error was 4 µV/K, against 6 for guessing zero. It didn't follow their changes with composition.", "at_300_k_microvolt_per_k": 1.4, "its_standard_error_over_the_cells": 1.0, "at_other_broadenings_microvolt_per_k": {"0.05 eV": 1.4, "0.2 eV": 1.6}}, "density_of_states": {"method": "Our sums over the same levels, in r²SCAN without spin, by our plane-wave PAW DFT code, each broadened by exp(−x²/s²) with s = 0.15 eV, and counting both spins.", "known_error": "It wasn't checked against measurements. A measured Sommerfeld coefficient is larger than the bare one, by the electrons' coupling to vibrations and spins.", "at_the_fermi_level_per_ev_and_atom": 0.89, "bare_sommerfeld_coefficient_mj_per_k2_and_mole_of_atoms": 2.1, "by_depth_below_the_fermi_level_per_ev_and_atom": {"0.5 eV": 1.04, "1 eV": 1.02, "1.5 eV": 0.82, "2 eV": 0.78, "2.5 eV": 0.91, "3 eV": 1.12, "3.5 eV": 1.43, "4 eV": 1.35, "4.5 eV": 0.98, "5 eV": 0.45, "5.5 eV": 0.23, "6 eV": 0.17, "6.5 eV": 0.11, "7 eV": 0.06, "7.5 eV": 0.04, "8 eV": 0.0}}, "thermodynamics": {"method": "Our harmonic sums over the modes of cells 1 and 2, in r²SCAN without spin, by our plane-wave PAW DFT code, at constant volume and with no part for electrons or spins.", "known_error": "They weren't checked against measurements. They leave out anharmonicity, expansion, the glass transition and the configurational entropy.", "heat_capacity_j_per_g_k": {"100 K": 0.14, "150 K": 0.163, "200 K": 0.173, "250 K": 0.178, "300 K": 0.181, "400 K": 0.184, "500 K": 0.185, "600 K": 0.186}, "vibrational_entropy_at_300_k_j_per_k_and_mole_of_atoms": 40.2, "zero_point_energy_mev_per_atom": 23.8}, "run_times": ["r²SCAN ground state and Kubo–Greenwood sums in our DFT code, 6 runs (98 to 102 atoms): 411 to 505 s each on 16 vCPUs (AMD EPYC).", "r²SCAN relaxation, perturbation theory and Allen–Feldman sums in our DFT code, 2 runs (98 to 102 atoms): 3,436 to 4,172 s each on 16 vCPUs (AMD EPYC)."]}